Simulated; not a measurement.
{"material": "amorphous Ti₇₆Zn₁₇Ta₇ oxide", "nominal_atomic_percent": {"O": 65.1, "Ta": 2.44, "Ti": 26.53, "Zn": 5.93}, "how_its_cells_were_made": "The learned potential PET-MAD-S 1.6 cooled 6 melts of about 98 atoms (starting temperature 2700 to 3200 K) at 60 to 71 K/ps, with its pressure corrected to DFT's, to 45% of their starting temperature, and then to 300 K in a few ps. VASP, in r²SCAN+rVV10 without spin, then relaxed each glass's atoms and volume at 0 K. Springs kept the hot anions from pairing. So fast a quench leaves more disorder than a real glass has, and the composition may really crystallise or unmix.", "cell": "Number 1 of 6. One cell's values scatter about the glass's.", "atoms_in_the_cell": {"O": 65, "Ta": 2, "Ti": 27, "Zn": 6}, "structure": {"method": "A learned potential's quench, last relaxed in r²SCAN+rVV10 by our DFT code.", "cubic_cell_side_angstrom": 10.43, "positions_angstrom": {"O": [[3.5, 7.95, 6.37], [4.73, 5.64, 6.37], [10.13, 6.68, 6.23], [5.27, 8.14, 4.82], [2.24, 9.37, 9.53], [3.33, 10.39, 5.33], [3.55, 3.02, 4.85], [8.65, 4.82, 4.81], [8.88, 7.7, 1.33], [0.95, 4.31, 7.19], [1.48, 3.88, 2.07], [5.18, 4.92, 9.79], [4.39, 2.45, 7.06], [9.33, 10.18, 2.64], [5.84, 9.85, 0.46], [3.6, 0.25, 0.76], [1.2, 4.98, 4.39], [6.66, 6.42, 3.34], [8.53, 2.02, 3.77], [9.53, 1.06, 7.7], [1.46, 1.4, 0.34], [8.91, 8.8, 7.18], [4.67, 8.03, 8.57], [1.16, 8.84, 7.1], [6.3, 9.27, 7.1], [9.56, 10.42, 10.24], [7.25, 7.12, 5.91], [3.95, 2.45, 1.99], [0.31, 5.03, 10.42], [8.89, 4.66, 2.19], [3.13, 6.79, 3.73], [9.7, 2.97, 5.9], [9.1, 7.99, 4.19], [5.7, 0.91, 3.24], [7.93, 5.25, 0.03], [7.3, 1.4, 1.39], [7.45, 1.75, 6.27], [7.41, 8.53, 9.57], [5.28, 2.37, 10.35], [2.36, 6.59, 8.63], [3.6, 9.2, 2.85], [6.37, 3.77, 7.44], [1.32, 1.93, 5.58], [9.61, 6.93, 8.96], [6.49, 3.85, 2.07], [3.01, 7.35, 0.84], [8.61, 4.87, 7.41], [7.02, 9.09, 2.66], [0.98, 9.35, 1.6], [6.71, 6.47, 8.15], [0.9, 1.41, 3.07], [7.7, 3.0, 9.62], [2.71, 3.59, 10.05], [5.71, 7.13, 0.96], [7.39, 9.96, 4.91], [10.41, 2.8, 9.11], [9.78, 0.01, 5.43], [4.45, 0.35, 8.7], [9.62, 2.33, 0.96], [0.52, 6.64, 2.23], [7.23, 0.62, 8.61], [1.19, 8.61, 4.32], [6.35, 3.86, 4.86], [2.07, 1.44, 7.87], [3.74, 5.08, 1.94]], "Ta": [[5.4, 7.42, 6.7], [5.26, 1.11, 1.4]], "Ti": [[8.94, 1.52, 9.38], [3.05, 1.52, 6.09], [7.08, 8.19, 4.31], [10.4, 8.63, 5.79], [8.54, 6.74, 7.4], [10.41, 4.91, 5.67], [1.04, 3.3, 0.38], [5.97, 9.59, 8.92], [7.92, 3.3, 1.06], [10.12, 8.34, 2.75], [7.8, 3.55, 6.13], [1.98, 5.65, 2.83], [0.49, 2.43, 7.38], [2.75, 9.03, 1.2], [0.07, 0.65, 1.46], [7.36, 4.8, 3.45], [3.16, 8.65, 4.5], [9.43, 5.92, 0.91], [6.83, 4.84, 8.97], [4.82, 3.87, 5.94], [6.98, 8.34, 0.93], [2.63, 8.18, 8.02], [2.79, 0.66, 9.48], [7.93, 0.04, 6.7], [4.17, 3.82, 0.66], [10.17, 1.52, 4.53], [7.51, 0.57, 3.23]], "Zn": [[0.72, 5.63, 8.62], [5.74, 2.03, 8.44], [2.49, 2.6, 3.24], [4.29, 6.66, 9.99], [9.39, 8.83, 9.22], [4.77, 6.63, 2.6]]}}, "density": {"method": "The volume that VASP's r²SCAN+rVV10 gave after the learned potential's quench.", "known_error": "It was 4% from the measured density (root mean square) in 45 oxide glasses and dense films.", "g_per_cm3": 4.52}, "thermal_conductivity": {"method": "Calculated by the harmonic theory of Allen and Feldman, in r²SCAN+rVV10 without spin, by our plane-wave PAW DFT code. That relaxed the cell's atoms again at its volume, to 0.003 eV/Å, and found its force constants by perturbation theory, at 500 eV and Γ. They were interpolated to 4×4×4 wavevectors, with the long-ranged forces of the Born charges. A mode's diffusivity sums its couplings to the others by the heat flux, and we gave that sum's delta function a Gaussian's standard deviation of 1.2 meV, which is four spacings of the lower half of the modes. The modes have Bose–Einstein statistics, and the structure is frozen at every temperature. Anharmonicity, the long free paths of sound waves, any electrons' heat and a film's interfaces are left out.", "known_error": "It usually reads low, and it failed its check on films. For about 55 bulk oxide glasses at room temperature, it gave a median 0.8 of the measured value, and 0.65 to 1.1 for eight in ten. About a quarter of those were measured as diffusivities, which we multiplied by our own heat capacities. For 19 oxide and nitride films the median was 0.8 too, but that range was 0.5 to 1.6, and it predicted the changes between one laboratory's films no better than assuming none. In–Zn and In–Ga–Zn oxides read 0.45 to 0.75, and no oxide of Hf or Zr could be checked. Other temperatures are nearly unchecked, and the cold values can be much lower still, as Si₃N₄'s was at 100 K.", "at_300_k_w_per_m_k": 1.14, "along_x_y_and_z_at_300_k_w_per_m_k": [1.07, 1.21, 1.14], "by_temperature_w_per_m_k": {"100 K": 0.492, "150 K": 0.735, "200 K": 0.916, "250 K": 1.05, "300 K": 1.14, "400 K": 1.26, "500 K": 1.33, "600 K": 1.37}}, "dielectric_response": {"method": "Perturbation theory in r²SCAN+rVV10 by our DFT code, on a shifted 2×2×2 mesh, with the ions' part from the harmonic modes at Γ. One soft mode can dominate that part in a cell.", "known_error": "These weren't themselves checked against measurements. In 356 oxide cells both constants were a median 2% above those of a method in VASP, whose static constant erred by about 25% against measured oxides. That one was 1.6 to 1.8 times too high for five of nine films with much La or Zr, and only 0.4 to 0.6 of the four highest measured constants, those of Nb₂O₅, SrTa₂O₆, LaLuO₃ and a bismuth borate.", "electronic_dielectric_constant": 5.4, "static_dielectric_constant": 32.4, "mean_born_charges_e": {"O": -2.62, "Ta": 6.47, "Ti": 5.28, "Zn": 2.46}}, "run_times": ["r²SCAN+rVV10 relaxation, perturbation theory with a field and Allen–Feldman sums in our DFT code (100 atoms): 537 s on 16 vCPUs (AMD EPYC)."]}